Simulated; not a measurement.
{"formula": "LuHfF7", "space_group": "P2_1", "property": "electric field gradients and quadrupole couplings", "method": {"name": "r²SCAN", "program": "dft", "known_error": "In our tests on 74 crystals, 83 quadrupole couplings of various elements lay typically 10% from the measured ones, and within 25% four times in five, though small ones can be far off."}, "notes": ["The gradients are for atoms at rest. Vzz is the tensor's principal value of largest size. A coupling is the size of eQVzz/h, for the isotope's tabulated quadrupole moment Q (Stone, IAEA, INDC(NDS)-0833, 2021). A site's number counts its element's sites in the structure's order.", "Spin–orbit coupling is left out, which can move the gradients at and beside Lu and Hf. In our tests it moved some heavy elements' by next to nothing, and Bi's in Bi₂Se₃ by over half.", "The remaining notes are on the crystal's structure and ground state.", "r²SCAN puts Lu's filled 4f levels above fluorine's 2p band, so a fluoride's gap can be too narrow in r²SCAN. In our tests two Lu fluorides' gaps lay 1.2 to 1.3 eV under those with Y in place of Lu, against 0.2 to 0.3 in HSE06.", "The gap of a halide in r²SCAN is typically 25 to 35% too narrow, by our tests.", "With spin–orbit coupling a gap in r²SCAN is usually too narrow, so it needn't be nearer the real one than the gap without."], "caution": "Some of these results are doubtful; see the notes after them.", "structure": {"cell": {"a": 5.943, "b": 5.695, "c": 8.114, "beta": 103.18}, "sites": [["Lu", "2a", 0.1511, 0, 0.1869], ["Hf", "2a", 0.3171, 0.9932, 0.7263], ["F", "2a", 0.033, 0.2882, 0.0157], ["F", "2a", 0.0682, 0.2345, 0.7081], ["F", "2a", 0.0997, 0.7197, 0.7099], ["F", "2a", 0.2661, -0.0017, 0.4748], ["F", "2a", 0.3651, 0.9928, 0.9779], ["F", "2a", 0.4328, 0.2541, 0.264], ["F", "2a", 0.4282, 0.7317, 0.2542]], "relaxed_in": "r²SCAN", "starting_structure": "a calculated one from the Materials Project"}, "values": {"sites": {"Lu": {"Vzz_1e21_V_per_m2": 10.7, "asymmetry": 0.39, "isotope": "175Lu", "quadrupole_coupling_size_MHz": 905, "highest_NQR_line_MHz": 191}, "Hf": {"Vzz_1e21_V_per_m2": -5.38, "asymmetry": 0.94, "Vzz_axis": "towards a neighbouring F", "isotope": "177Hf", "quadrupole_coupling_size_MHz": 438, "highest_NQR_line_MHz": 85.1}, "F1": {"Vzz_1e21_V_per_m2": 6.48, "asymmetry": 0.52}, "F2": {"Vzz_1e21_V_per_m2": 6.02, "asymmetry": 0.37}, "F3": {"Vzz_1e21_V_per_m2": 6.34, "asymmetry": 0.24}, "F4": {"Vzz_1e21_V_per_m2": 6.52, "asymmetry": 0.04}, "F5": {"Vzz_1e21_V_per_m2": 5.44, "asymmetry": 0.22}, "F6": {"Vzz_1e21_V_per_m2": 6.59, "asymmetry": 0.1}, "F7": {"Vzz_1e21_V_per_m2": 6.75, "asymmetry": 0.19}}}, "ground_state": {"method": "r²SCAN", "program": "dft", "energy_above_hull_meV_per_atom": 14, "magnetic_order": "none"}, "notes_on_the_results": {"notes": ["Where the asymmetry is near 1, Vzz's sign and axis say little."]}, "run_times": {"this_property": ["r²SCAN single point with electric field gradients (18 atoms, 160 k-points): 24 s on 16 vCPUs (Intel Xeon)."]}}